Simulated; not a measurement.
{"formula": "La2CrTaN5", "space_group": "P2_1", "property": "Bader charges", "method": {"name": "r²SCAN, with Bader's analysis of the density", "program": "our DFT code", "known_error": "In our tests on over 100 crystals, our DFT code's and VASP's mean charges of an element differed by 0.01 e in the median, and by about 0.3 e at most, in perchlorates, where our DFT code's match a calculation with all the electrons."}, "notes": ["Sites are numbered by element in the order of the structure's list, and are given only where an element's atoms differ by 0.05 e or more.", "A Bader charge is not an oxidation state: in a salt it's usually smaller, and in an alloy it also counts how the atoms share the space.", "Our own script averages the atoms' charges, and gives any maximum of the density on a bond between two like atoms of a non-metal or metalloid to those atoms.", "The values leave out spin–orbit coupling.", "The remaining notes are on the crystal's structure and ground state.", "r²SCAN can choose the wrong magnetic order, or give one to a crystal that really has none."], "caution": "The crystal's structure or ground state is in some doubt; see the notes after the results.", "values": {"mean_charges_e": {"La": 1.92, "Cr": 1.62, "Ta": 2.46, "N": -1.58}, "charges_of_unlike_sites_e": {"N1": -1.52, "N2": -1.66, "N3": -1.62, "N4": -1.65, "N5": -1.48}, "mean_basin_volumes_Å3": {"La": 18.0, "Cr": 8.4, "Ta": 10.5, "N": 13.8}}, "structure": {"cell": {"a": 3.346, "b": 10.449, "c": 7.27, "beta": 103.06}, "sites": [["La", "2a", 0.1119, 0, 0.2292], ["La", "2a", 0.1168, 0.6331, 0.268], ["Cr", "2a", 0.4426, 0.7608, 0.9051], ["Ta", "2a", 0.2585, 0.3357, 0.4133], ["N", "2a", 0.0532, 0.3385, 0.0907], ["N", "2a", 0.3101, 0.9685, 0.5836], ["N", "2a", 0.3324, 0.7024, 0.6422], ["N", "2a", 0.3598, 0.3184, 0.6844], ["N", "2a", 0.4894, 0.6068, 0.0022]], "relaxed_in": "r²SCAN", "starting_structure": "a calculated one from the Alexandria database"}, "ground_state": {"method": "r²SCAN", "program": "our DFT code", "energy_above_hull_meV_per_atom": 96, "magnetic_order": "antiferromagnetic"}, "notes_on_the_results": {"notes": ["The remaining notes are on the crystal's structure and ground state.", "The crystal's relaxation began in space group Cmc2_1 with 18 atoms in the primitive cell, and didn't keep that symmetry.", "Against the structure on which the magnetic orders were first compared, the lowest one's relaxation strains the crystal by up to 1.5% and shifts atoms by up to 0.17 Å.", "Calculated moments can open a gap as narrow as this crystal's in one that is really a metal, as r²SCAN's do in TaSe₂, though a real gap may also be wider."]}, "run_times": {"this_property": ["Our DFT code, r²SCAN single point with Bader charges (36 atoms, 270 k-points, spin-polarised): 2.2 min on 16 vCPUs (AMD EPYC)."]}}